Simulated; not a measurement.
{"formula": "Na2AgPaSe4", "space_group": "P2/m", "property": "band gap", "method": {"name": "HSE06, without phonons or spin–orbit coupling, but for the values that name the coupling", "program": "dft", "known_error": "In our three tests on gaps that end in an empty f level, HSE06 without spin–orbit coupling lay 0 to 1.1 eV above the measured optical gap."}, "notes": ["The change that spin–orbit coupling makes to the gap is from HSE06 made self-consistent with it.", "Coordinates of k are in the reciprocal axes of the conventional cell.", "The remaining notes are on the crystal's structure and ground state.", "Few compounds of Pa have been made, so a missing competing phase is likelier than usual."], "values": {"band_gap_eV": 1.39, "gap_type": "direct", "valence_top_at": "zone-boundary point k = (0.5, 0.5, −0.5)", "conduction_bottom_at": "zone-boundary point k = (0.5, 0.5, −0.5)", "least_direct_gap_eV": 1.39, "band_gap_with_spin_orbit_eV": 1.23, "least_direct_gap_with_spin_orbit_eV": 1.23}, "structure": {"cell": {"a": 6.777, "b": 4.189, "c": 7.265, "beta": 108.7}, "sites": [["Na", "1a", 0, 0, 0], ["Na", "1e", 0.5, 0.5, 0], ["Ag", "1f", 0, 0.5, 0.5], ["Pa", "1g", 0.5, 0, 0.5], ["Se", "2m", 0.2571, 0, 0.7314], ["Se", "2n", 0.2635, 0.5, 0.2682]], "relaxed_in": "r²SCAN+rVV10", "starting_structure": "a calculated one from the Alexandria database"}, "ground_state": {"method": "r²SCAN+rVV10", "program": "dft", "energy_above_hull_meV_per_atom": 37, "band_gap_eV": 0.56, "band_gap_with_spin_orbit_eV": 0.38, "magnetic_order": "none"}, "notes_on_the_results": {"notes": ["The coupling changes the ground state's gap by at most a third, and on average narrows its direct gaps by under a third of the least one, so the bands are taken not to be inverted by it."]}, "run_times": {"this_property": ["HSE06 single point with band energies, 2 runs (8 atoms, bands at 5 k-points): 1.7 min (48 k-points) and 2.0 min (80 k-points) on 16 vCPUs (Intel Xeon).", "HSE06+SOC single point (8 atoms, 48 k-points): 7.5 min on 16 vCPUs (Intel Xeon).", "Together these used 3.0 vCPU-hours."]}}